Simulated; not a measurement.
{"formula": "Y3Mg7", "space_group": "C2/m", "property": "Bader charges", "method": {"name": "r²SCAN, with Bader's analysis of the density", "program": "our DFT code", "known_error": "In our tests on over 100 crystals, our DFT code's and VASP's mean charges of an element differed by 0.01 e in the median, and by about 0.3 e at most, in perchlorates, where our DFT code's match a calculation with all the electrons."}, "notes": ["Sites are numbered by element in the order of the structure's list, and are given only where an element's atoms differ by 0.05 e or more.", "A Bader charge is not an oxidation state: in a salt it's usually smaller, and in an alloy it also counts how the atoms share the space.", "Our own script averages the atoms' charges, and gives any maximum of the density on a bond between two like atoms of a non-metal or metalloid to those atoms.", "Electrons between the atoms, as in an electride, count as an atom's unless the density has a maximum there."], "structure": {"cell": {"a": 16.303, "b": 5.12, "c": 6.487, "beta": 109.04}, "sites": [["Y", "2a", 0, 0, 0], ["Y", "4i", 0.2056, 0, 0.7897], ["Mg", "2c", 0, 0, 0.5], ["Mg", "4i", 0.1989, 0, 0.2977], ["Mg", "4i", 0.3936, 0, 0.6162], ["Mg", "4i", 0.4064, 0, 0.1324]], "relaxed_in": "r²SCAN", "starting_structure": "a calculated one from the Alexandria database"}, "values": {"mean_charges_e": {"Y": 0.94, "Mg": -0.4}, "charges_of_unlike_sites_e": {"Mg1": -0.56, "Mg2": -1.07, "Mg3": 0.56, "Mg4": -0.61}, "mean_basin_volumes_Å3": {"Y": 23.7, "Mg": 26.4}}, "ground_state": {"method": "r²SCAN", "program": "our DFT code", "energy_above_hull_meV_per_atom": 30, "magnetic_order": "none"}, "run_times": {"this_property": ["Our DFT code, r²SCAN single point with Bader charges (10 atoms, 360 k-points): 9 s on 16 vCPUs (AMD EPYC)."]}}